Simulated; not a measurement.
{"formula": "ZnSn2F6", "space_group": "P2_1/c", "property": "relaxed structure and formation energy", "method": {"name": "r²SCAN", "program": "dft", "known_error": "On oxides and halides in our tests, it missed measured formation enthalpies by 0.07 eV per atom and volumes by 1% on average. Its competing phases and elements may have used any of our builds. Put on one zero, their energies agreed within 0.13 meV per atom in nine of ten, but about one magnetic run in fifty ended in another state."}, "notes": ["The values with spin–orbit coupling rest on a further run, with no atom moved. All the others leave it out.", "The hull is built from a list of measured and predicted phases of these elements, in the same method. Most of those were relaxed by a learned potential and then loosely by DFT, which in a few left the potential's cell as it was.", "A label such as F1 counts that element's sites, in the structure's order.", "The formation energy is relative to hcp Zn, grey Sn and F₂ molecules.", "Our list of phases has no other structure of this formula, so none was compared.", "The gap of a halide in r²SCAN is typically 25 to 35% too narrow, by our tests."], "structure": {"cell": {"a": 5.561, "b": 7.785, "c": 9.165, "beta": 124.12}, "sites": [["Zn", "2a", 0, 0, 0], ["Sn", "4e", 0.2749, 0.1281, 0.7435], ["F", "4e", 0.1853, 0.11, 0.2384], ["F", "4e", 0.2889, 0.6965, 0.6062], ["F", "4e", 0.2969, 0.1322, 0.9807]], "relaxed_in": "r²SCAN", "before_relaxation": {"source": "a calculated one from the Alexandria database", "space_group": "P2_1/c", "cell": {"a": 5.722, "b": 7.272, "c": 9.812, "beta": 125.19}, "sites": [["Zn", "2a", 0, 0, 0], ["Sn", "4e", 0.2781, 0.1087, 0.7632], ["F", "4e", 0.1542, 0.1046, 0.2306], ["F", "4e", 0.2935, 0.7109, 0.6073], ["F", "4e", 0.3146, 0.1387, 0.9954]]}}, "values": {"formation_energy_eV_per_atom": -2.446, "energy_above_hull_meV_per_atom": 22, "cohesive_energy_eV_per_atom": 3.92, "band_gap_eV": 4.4, "gap_is_direct": false, "least_direct_gap_eV": 4.53, "density_g_per_cm3": 4.21, "volume_Å3_per_atom": 18.25, "magnetic_order": "none", "formation_energy_with_spin_orbit_eV_per_atom": -2.439, "band_gap_with_spin_orbit_eV": 4.35, "least_direct_gap_with_spin_orbit_eV": 4.48, "dimensions_of_bonding": 3, "is_polar": false, "nearest_neighbours_Å": {"Zn–F": 2.01, "Sn–F": 2.08}, "neighbours": {"Zn": "6 F (2 at 2.01, 2 at 2.03 and 2 at 2.04 Å) [ZnF₆ octahedron, angles 86 to 94°]", "Sn": "3 F (1 at 2.08, 1 at 2.09 and 1 at 2.11 Å) [SnF₃ trigonal pyramid]", "F1": "1 Zn at 2.01 Å and 1 Sn at 2.09 Å (Zn–F–Sn 114°)", "F2": "1 Zn at 2.03 Å and 1 Sn at 2.08 Å (Zn–F–Sn 116°)", "F3": "1 Zn at 2.04 Å and 1 Sn at 2.11 Å (Zn–F–Sn 120°)"}, "shortest_distances_of_other_pairs_Å": {"Zn–Sn": 3.45}, "lowest_mixture_of_other_formulas": [{"formula": "SnF2", "space_group": "Pbcn", "share_of_atoms": 0.667, "formation_energy_eV_per_atom": -2.406, "structure_is_from": "our own calculations"}, {"formula": "ZnF2", "space_group": "P4_2/mnm", "share_of_atoms": 0.333, "formation_energy_eV_per_atom": -2.591, "structure_is_from": "the Materials Project"}], "energy_above_that_mixture_meV_per_atom": 22}, "notes_on_the_results": {"notes": ["DFT reaches this structure both by itself and after a learned potential has taken the relaxation's first steps. No distortion of lower symmetry was looked for, except any that an order of spins or orbitals brings, so the crystal may be unstable against one.", "Through its 6 F, Zn shares corners with 6 Sn. Through its 3 F, Sn shares corners with 3 Zn.", "The SnF₂ in the mixture lies 4 meV per atom below a measured form, which is in space group C2/c (COD 1523455).", "No moments survive from a start with parallel spins.", "The band gap is indirect, from the zone-boundary point k = (0, 0.5, 0) to the zone-boundary point k = (0.5, 0.5, −0.5). The least direct gap lies at the zone-boundary point k = (0.5, 0.5, −0.5). Here k is in the reciprocal axes of the conventional cell."]}, "run_times": {"relaxation_and_ground_state": ["The learned potential PET-MAD, first guess at the structure, which DFT may not use (18 atoms): 14 s on 4 vCPUs (AMD EPYC).", "r²SCAN single point, 3 runs (18 atoms): from 10 s (24 k-points) to 19 s (36 k-points, spin-polarised) on 4 vCPUs (AMD EPYC), summing to 48 s.", "r²SCAN single point (18 atoms, 120 k-points): 8 s on 16 vCPUs (AMD EPYC).", "r²SCAN relaxation, 3 runs (18 atoms): from 6 s (24 k-points, 6 steps) to 13 s (36 k-points, 7 steps) on 16 vCPUs (AMD EPYC), summing to 26 s.", "r²SCAN single point with band energies (18 atoms, 36 k-points, bands at 75 k-points): 13 s on 16 vCPUs (AMD EPYC).", "r²SCAN single point with band energies, 2 runs (18 atoms, 36 k-points): 12 s (bands at 9 k-points) and 14 s (bands at 21 k-points) on 4 vCPUs (AMD EPYC).", "r²SCAN+SOC single point with band energies (18 atoms, 24 k-points, bands at 14 k-points): 14 s on 16 vCPUs (AMD EPYC).", "Together these used 22 vCPU-minutes."]}}